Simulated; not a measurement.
{"formula": "Ca2Al3Si3O13", "space_group": "P2_1/m", "property": "Bader charges", "method": {"name": "r²SCAN, with Bader's analysis of the density", "program": "our DFT code", "known_error": "In our tests on over 100 crystals, our DFT code's and VASP's mean charges of an element differed by 0.01 e in the median, and by about 0.3 e at most, in perchlorates, where our DFT code's match a calculation with all the electrons."}, "notes": ["Sites are numbered by element in the order of the structure's list, and are given only where an element's atoms differ by 0.05 e or more.", "A Bader charge is not an oxidation state: in a salt it's usually smaller, and in an alloy it also counts how the atoms share the space.", "Our own script averages the atoms' charges, and gives any maximum of the density on a bond between two like atoms of a non-metal or metalloid to those atoms.", "The remaining notes are on the crystal's structure and ground state.", "Where the moments lie on non-metals, the gap in r²SCAN can be far narrower than a hybrid functional's.", "r²SCAN can choose the wrong magnetic order, or give one to a crystal that really has none."], "caution": "The crystal's structure or ground state is in some doubt; see the notes after the results.", "values": {"mean_charges_e": {"Ca": 1.65, "Al": 2.6, "Si": 3.32, "O": -1.62}, "charges_of_unlike_sites_e": {"O1": -1.7, "O2": -1.68, "O3": -1.7, "O4": -1.69, "O5": -1.6, "O6": -1.04, "O7": -1.7, "O8": -1.6, "O9": -1.7, "O10": -1.67}, "mean_basin_volumes_Å3": {"Ca": 11.9, "Al": 3.2, "Si": 2.8, "O": 14.1}}, "structure": {"cell": {"a": 8.788, "b": 5.598, "c": 10.064, "beta": 114.48}, "sites": [["Ca", "2e", 0.1103, 0.25, 0.3604], ["Ca", "2e", 0.6602, 0.25, 0.0731], ["Al", "2a", 0, 0, 0], ["Al", "2d", 0.5, 0, 0.5], ["Al", "2e", 0.4362, 0.25, 0.7279], ["Si", "2e", 0.0828, 0.25, 0.7642], ["Si", "2e", 0.3679, 0.25, 0.1809], ["Si", "2e", 0.7901, 0.25, 0.4449], ["O", "2e", 0.1669, 0.25, 0.0805], ["O", "2e", 0.2779, 0.25, 0.8], ["O", "2e", 0.3923, 0.25, 0.353], ["O", "2e", 0.5678, 0.25, 0.6278], ["O", "2e", 0.8314, 0.25, 0.3073], ["O", "2e", 0.8498, 0.25, 0.958], ["O", "2e", 0.9749, 0.25, 0.5857], ["O", "4f", 0.0196, 0.02, 0.8261], ["O", "4f", 0.3085, 0.5053, 0.547], ["O", "4f", 0.4586, 0.0149, 0.148]], "relaxed_in": "r²SCAN", "starting_structure": "a calculated one from the Alexandria database"}, "ground_state": {"method": "r²SCAN", "program": "our DFT code", "energy_above_hull_meV_per_atom": 68, "magnetic_order": "ferromagnetic", "kind_of_order_is_decided_in_this_method": false}, "notes_on_the_results": {"notes": ["The remaining notes are on the crystal's structure and ground state.", "The magnetic order is undecided, since the lowest states are too close to rank with confidence."]}, "run_times": {"this_property": ["Our DFT code, r²SCAN single point with Bader charges (42 atoms, 100 k-points, spin-polarised): 46 s on 16 vCPUs (AMD EPYC)."]}}